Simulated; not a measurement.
{"kind": "a ferroelectric domain wall's energy and its barrier to moving", "material": "HfO₂", "phase": "the polar orthorhombic phase (Pca2₁), with its long axis a, its polar and spacer layers of oxygen stacked along b, and its polar axis c. Its non-polar parent is taken as the cubic fluorite", "condition": "a bulk crystal strained across its polar axis, by 0% along a and +1.5% along b, with c relaxed, as in a film", "wall": "180° wall on (100), with the tetragonal pattern reversed and the polar layers in register", "domains": "B is A under the operation (a,b,−c) about a cation's site of the cubic fluorite. The tetragonal pattern is the oxygen columns' alternating shift along a.", "route": "As the wall moves, the threefold oxygens pass through the cations' plane, into the next tetrahedron along c.", "method": "Plane-wave PAW DFT at 0 K, with no applied field and no zero-point energy, in our DFT code, whose builds are named with the runs below. The main method is r²SCAN+rVV10, on whose forces the structures were relaxed. The periodic cell has 120 sites and two walls, and is 52 Å long. Its first two vectors are the single domain's, and its third was free, under that domain's own stress, so that the energies are enthalpies. The two domains were joined at a plane and relaxed, from 1 start. The learned potential PET-MAD then relaxed 15 shaken or shifted copies of one wall, and DFT tried 1 of the other forms that it found. The step is a climbing elastic band of 7 images, on which one wall moves by 2.62 Å to its next like place, everywhere at once. PET-MAD relaxed 2 starting paths, and DFT 1 of them, with steps that the potential proposed. For those starts and steps, a rough term for long-range electric fields was added to the potential. All that was done again in r²SCAN and PBEsol, each from its own relaxed crystal. The values in LDA and HSE06 are single points on the main method's structures, stretched to each one's own lattice, which tend to agree better than separate relaxations would. Our DFT code's energies are on a 4×4×1 k-mesh through Γ, where the relaxations had it shifted, at a cutoff of 540 eV (510 in HSE06). Its search for lower electronic states was on for each of those points, which were closed shells, without spin. A real wall moves far more easily, by small nuclei and with the help of heat.", "numerical_checks": "In a few early wurtzites and PbTiO₃, VASP's wall energies and barriers on the same structures lay within 3% of these. In 19 walls a search three times as wide changed no energy by over 0.1%, and lowered no barrier by over 3.4 mJ/m² (7%). In short cells of 17 wurtzites and PbTiO₃ the RPA's wall energies lay 3 to 14% over r²SCAN's, and its barriers within 9%. In AgI, CuI and CuBr its energies were 25 to 290% higher, and its barriers up to 41%. In nine fluorites its energies lay within 3%, but for the Pbca wall's, which were about 10 mJ/m² (35 to 71%) lower, and its barriers were up to 54% higher. In longer cells GaN's values moved by under 1%, and the energy and barrier of PbTiO₃'s 90° wall by 1.5 and 11%.", "series": ["The 180° wall on (100), with the tetragonal pattern reversed and the polar layers in register, moving so that the threefold oxygens pass through the cations' plane, into the next tetrahedron along c, in bulk HfO₂ that is strained across its polar axis, changing the strain along b"], "lab_check": "No measured wall energy, barrier or binding energy was found for HfO₂ or ZrO₂, so these values are unchecked. Of the first twelve 180° walls calculated in Hf₀.₅Zr₀.₅O₂, the main method's lowest is the one that is locally Pbca, which is the one that has been imaged (PMC8814215). That is a weak test, since earlier calculations agree. A preprint's line scans find more La at two of HfO₂'s walls than in the domains (arXiv:2603.15041), and our mark, set beforehand, was that La paired with a vacancy binds by over 0.05 eV at more than half of the walls. It does so at four of the six that were calculated, one of them by only 0.07 eV, and the other two give no binding, since the vacancy hops. That too is weak, as it tests only a sign, and our rule for telling a hop was settled after those runs.", "wall_energy_mJ_per_m2": {"r²SCAN+rVV10": 301.7, "r²SCAN": 318.4, "PBEsol": 291.5, "LDA": 295.9, "HSE06": 339.9}, "barrier_to_one_step_mJ_per_m2": {"r²SCAN+rVV10": 19.1, "r²SCAN": 24.4, "PBEsol": 24.0, "LDA": 22.6, "HSE06": 28.5}, "agreement": "The methods agree on the sign of the wall's energy, and span 14% of the largest value. The methods agree on the sign of the barrier, and span 33% of the largest value.", "frame": "The wall lies in the xy plane, with the domain A above it and B below, and a step moves it upwards, so that B grows. From the non-polar parent, A's cations are shifted against its anions towards +x, and B's towards −x, and at a 90° wall both towards +z as well. A row is a line of atoms along x.", "in_r²SCAN+rVV10": {"single_domain": {"lattice_Å": {"a": 5.231, "b": 5.093, "c": 5.019}, "tensile_stress_GPa": {"a": 1.7, "b": 5.7, "c": 0.0}, "change_of_polarisation_as_the_wall_passes_by_Berry_phases_µC_per_cm2": 136.8}, "expansion_across_the_wall_pm": -5, "offset_of_A's_cation_lattice_from_B's_along_x_and_y_pm": [-13, -10], "rows_across_the_wall": {"columns": "element, height above the wall (Å), shift along x (Å) from the middle of its four cations in the cubic parent", "rows": ["O -6.5 0.568", "O -6.5 0.003", "O -3.9 0.585", "O -3.9 0.005", "O -1.3 0.821", "O -1.3 -0.038", "O 1.3 -0.821", "O 1.3 0.038", "O 3.9 -0.584", "O 3.9 -0.005", "O 6.5 -0.568", "O 6.5 -0.003"]}, "bonds_and_charges": {"about": "An ion's neighbours are the counter-ions within 1.27 times the mean of its three shortest bonds.", "in_a_domain": {"Hf": {"ions_by_number_of_neighbours": {"7": 4}, "shortest_mean_longest_bond_Å": [2.041, 2.15, 2.24], "least_and_most_Bader_charge": [2.74, 2.74]}, "O": {"least_and_most_Bader_charge": [-1.37, -1.36]}}, "within_2.9_Å_of_the_wall": {"Hf": {"ions_by_number_of_neighbours": {"7": 6}, "shortest_mean_longest_bond_Å": [2.034, 2.156, 2.339], "least_and_most_Bader_charge": [2.72, 2.74]}, "O": {"least_and_most_Bader_charge": [-1.37, -1.35]}}, "the_same_at_the_top_of_the_step": {"Hf": {"ions_by_number_of_neighbours": {"6": 1, "7": 3}, "shortest_mean_longest_bond_Å": [2.011, 2.151, 2.275], "least_and_most_Bader_charge": [2.72, 2.73]}, "O": {"least_and_most_Bader_charge": [-1.38, -1.35]}}}, "step": {"wall's_area_in_the_cell_Å2": 25.6, "images'_energies_meV": [0, 16, 30, 0, -2, 22, 31, 8, 0], "share_of_the_step's_dipole_by_formal_charges": [0.0, 0.11, 0.24, 0.43, 0.56, 0.67, 0.76, 0.93, 1.0], "furthest_move": "O, by 0.78 Å", "field_that_would_tilt_every_image_below_the_start_to_first_order_MV_per_cm": 2.5}}, "in_r²SCAN": {"lattice_Å": {"a": 5.246, "b": 5.105, "c": 5.034}, "tensile_stress_GPa": {"a": 1.6, "b": 5.6, "c": 0.0}, "change_of_polarisation_as_the_wall_passes_by_Berry_phases_µC_per_cm2": 139.5}, "in_PBEsol": {"lattice_Å": {"a": 5.228, "b": 5.093, "c": 5.017}, "tensile_stress_GPa": {"a": 1.6, "b": 5.4, "c": 0.0}, "change_of_polarisation_as_the_wall_passes_by_Berry_phases_µC_per_cm2": 136.3}, "band_edges": {"about": "On the k-mesh, with the potentials lined up in the middles of the domains.", "r²SCAN+rVV10": {"gap_of_a_single_domain_eV": 4.957, "gap_of_the_cell_with_walls_eV": 4.939, "shifts_of_its_valence_and_conduction_edges_eV": [-0.03, -0.05]}, "HSE06": {"gap_of_a_single_domain_eV": 6.085, "gap_of_the_cell_with_walls_eV": 6.061, "shifts_of_its_valence_and_conduction_edges_eV": [-0.03, -0.05]}}, "structure_in_r²SCAN+rVV10": {"about": "The atoms within 5.5 Å of the plane where the domains were joined, in Å.", "cell": [[5.019, 0.0, 0.0], [0.0, 5.093, 0.0], [0.0, -0.201, 52.207]], "atoms": ["Hf 0.067 -0.036 -5.038", "Hf 2.578 2.684 -5.377", "O 1.333 3.659 -3.845", "O 3.837 3.680 -3.982", "O -0.584 0.933 -3.244", "O 1.894 0.954 -4.520", "Hf 0.098 2.684 -2.435", "Hf 2.558 -0.043 -2.768", "O 1.254 4.185 -1.257", "O 3.761 3.984 -1.363", "O -0.299 1.778 -0.615", "O 2.014 1.749 -1.938", "Hf -0.082 -0.089 0.161", "Hf 2.591 2.635 -0.162", "O 1.255 3.454 1.256", "O 3.767 3.654 1.362", "O 0.496 0.797 1.937", "O 2.809 0.768 0.614", "Hf -0.048 2.589 2.767", "Hf 2.411 -0.138 2.434", "O 1.176 3.980 3.844", "O 3.691 3.959 3.981", "O 0.615 1.591 4.519", "O 3.093 1.612 3.243", "Hf -0.069 -0.138 5.376", "Hf 2.442 2.582 5.037"]}, "run_times": ["r²SCAN+rVV10 relaxation of the unit cell in our DFT code, with starts or steps proposed by the learned potential PET-MAD, and its Berry phases, 2 runs (12 atoms): 73 to 248 s each on 8 vCPUs (AMD EPYC, Intel Xeon).", "r²SCAN+rVV10 relaxations and elastic bands of a clean wall in our DFT code, with starts or steps proposed by the learned potential PET-MAD and a rough term for long-range fields (120 atoms): 5,012 s on 16 vCPUs (AMD EPYC).", "r²SCAN+rVV10 single points in our DFT code, with a search for lower electronic states (120 atoms): 1,460 s on 16 vCPUs (Intel Xeon).", "LDA relaxation of the unit cell in our DFT code, with starts or steps proposed by the learned potential PET-MAD, and its Berry phases, 2 runs (12 atoms): 55 to 359 s each on 8 vCPUs (AMD EPYC, Intel Xeon).", "LDA single points in our DFT code, with a search for lower electronic states (120 atoms): 209 s on 16 vCPUs (AMD EPYC).", "HSE06 relaxation of the unit cell in our DFT code, with starts or steps proposed by the learned potential PET-MAD, 2 runs (12 atoms): 63 to 114 s each on 8 vCPUs (AMD EPYC, Intel Xeon).", "HSE06 single points in our DFT code, with a search for lower electronic states (120 atoms): 7,652 s on 32 vCPUs (Intel Xeon).", "r²SCAN relaxation of the unit cell in our DFT code, with starts or steps proposed by the learned potential PET-MAD, and its Berry phases, 2 runs (12 atoms): 61 to 63 s each on 8 vCPUs (AMD EPYC).", "r²SCAN relaxations and elastic bands of a clean wall in our DFT code, with starts or steps proposed by the learned potential PET-MAD and a rough term for long-range fields (120 atoms): 2,389 s on 16 vCPUs (AMD EPYC).", "r²SCAN single points in our DFT code, with a search for lower electronic states (120 atoms): 725 s on 16 vCPUs (AMD EPYC).", "PBEsol relaxation of the unit cell in our DFT code, with starts or steps proposed by the learned potential PET-MAD, and its Berry phases, 2 runs (12 atoms): 63 to 92 s each on 8 vCPUs (AMD EPYC).", "PBEsol relaxations and elastic bands of a clean wall in our DFT code, with starts or steps proposed by the learned potential PET-MAD and a rough term for long-range fields (120 atoms): 1,843 s on 16 vCPUs (AMD EPYC).", "PBEsol single points in our DFT code, with a search for lower electronic states (120 atoms): 354 s on 16 vCPUs (Intel Xeon)."]}